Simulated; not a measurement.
{"formula": "Y6CuTe5", "space_group": "C2/m", "property": "optical response and colour of a metal", "method": {"name": "r²SCAN+rVV10", "program": "dft", "known_error": "In our tests on 21 metals, its reflectance near 633 nm missed the measured one by 4 percentage points in the median, but by 19 to 28 in copper, TiN and AuAl₂, and in an earlier test by 38 in VN."}, "notes": ["The spectrum is that of independent particles, without local fields or spin–orbit coupling. The free electrons' damping isn't calculated, but taken as 0.1 eV. The transitions between bands are smeared by 0.1 eV, and their lifetimes, which would smooth peaks and dips, are left out.", "A reflectance is a flat surface's at normal incidence, and the colour is that of its mirror reflection in daylight. They and ε are means over polarisations. The film is free-standing and has that mean ε, and the sunlight is AM1.5G. The sphere is far smaller than the wavelength, and a value for a range is a mean over photon energy. The dip is the lowest clear local minimum from 390 to 750 nm, and its place is only rough.", "The lowest plasmon is taken as the first energy at which ε₁ rises through zero with an ε₂ under 2, or under 5 if that zero is sharp. The strongest peak of energy loss can lie far higher. Over 8 eV ε₁ often grazes zero, so the plasmon can be many eV wide, and another zero could have counted. Its energy hasn't been tested against measurement."], "structure": {"cell": {"a": 7.5, "b": 12.925, "c": 7.464, "beta": 109.39}, "sites": [["Y", "4i", 0.2208, 0, 0.7642], ["Y", "8j", 0.2246, 0.1502, 0.2261], ["Cu", "2a", 0, 0, 0], ["Te", "2d", 0, 0.5, 0.5], ["Te", "4g", 0, 0.3357, 0], ["Te", "4h", 0, 0.1796, 0.5]], "relaxed_in": "r²SCAN+rVV10", "starting_structure": "a calculated one from the Alexandria database"}, "values": {"unscreened_plasma_energy_of_free_electrons_eV": 2.37, "least_unscreened_plasma_energy_over_polarisations_eV": 2.24, "polarisation_of_plasmon_and_onset": "none, as they are those of the mean ε", "lowest_plasmon_eV": 15.54, "interband_onset_eV": null, "reflectance_percent": {"450 nm": 25, "550 nm": 25, "633 nm": 26, "650 nm": 27}, "permittivity_at_633_nm": {"ε1": 3.2, "ε2": 5.8}, "dip_in_reflectance": {"wavelength_nm": 500, "reflectance_percent": 24}, "interband_ε2": {"0.5 eV": 23, "0.75 eV": 21, "1 eV": 19, "1.25 eV": 13, "1.5 eV": 8.4, "2 eV": 5.6, "3 eV": 6.1, "5 eV": 8.7}, "colour_CIELAB": {"L*": 57, "a*": 3, "b*": -1, "C*": 3}, "sunlight_absorbed_by_an_opaque_piece_percent": 63, "daylight_through_a_10_nm_film_percent": 58, "width_of_hyperbolic_range_eV": 0.0, "absorption_of_a_small_sphere_in_water_um2_per_um3": {"400 to 700 nm": 13, "700 to 1350 nm": 12}, "mean_interband_ε2_from_800_to_2500_nm": 17}, "ground_state": {"method": "r²SCAN+rVV10", "program": "dft", "energy_above_hull_meV_per_atom": 0, "magnetic_order": "none"}, "notes_on_the_results": {"notes": ["The free electrons' plasma energy is 2.37 eV (2.4 nearly perpendicular to the bc plane, 2.4 along b and 2.2 at 7° from c). The mean ε₁ first rises through zero at 0.53 eV, but with an ε₂ of 27 that is too damped to count as a plasmon. The lowest zero that is sharp, or has little loss, is the plasmon at 15.54 eV.", "Up to 8 eV, the mean ε₂ of the transitions between bands has a local peak of 9.5 at 4.4 eV. It is already over 1 at 0.3 eV, the lowest energy that is looked at, so no onset is given. A clear window, in which it stays under 1 just above the plasmon, is looked for only where the plasmon lies under 5 eV.", "At 633 nm, depending on the polarisation, the reflectance runs from 25 to 29%, a contrast of 4 points.", "Between 0.5 and 5 eV, a small sphere of it in water absorbs with its most prominent peak at 1.58 eV, where its cross-section for each volume is 16 μm² per μm³ and ε is 0.72 + 6.7i for the polarisation that absorbs most. By 5 eV that cross-section has risen further, to 41. The sphere's plasmon needs ε₁ near −3.5 and a small ε₂.", "From 0.44 eV to 1.57 eV, ε₁ is negative for one polarisation and positive for another, and that is the widest of several such stretches. But to count as hyperbolic it has to be larger in size than ε₂ in both, and no such range is 0.05 eV wide. Within that stretch it comes nearest at 0.51 eV, where ε is −6.8 + 31i along b and 5.7 + 24i at 27° from c."]}, "run_times": {"this_property": ["r²SCAN+rVV10 single point with independent-particle optics (12 atoms, 192 k-points, 48-point k-mesh for the optics, 208 bands, k·p interpolation between the k-points): 73 s on 16 vCPUs (Intel Xeon)."]}}